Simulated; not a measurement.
{"formula": "VNiGa2", "space_group": "P4/mmm", "property": "electric field gradients and quadrupole couplings", "method": {"name": "r²SCAN", "program": "our DFT code", "known_error": "In our tests on 74 crystals, none a known magnet or with a U, 83 quadrupole couplings lay typically 10% from the measured ones, but small ones can be far off, and in four salts with nearly degenerate d orbitals Fe's Mössbauer splittings were mostly 1.6 to 3 times too large."}, "notes": ["The gradients are for atoms at rest. Vzz is the tensor's principal value of largest size. A coupling is the size of eQVzz/h, for the isotope's tabulated quadrupole moment Q (Stone, IAEA, INDC(NDS)-0833, 2021).", "The gradient at Ni is less sure than the known error says. In our repeats of gradients over 0.3 × 10²¹ V/m² that passed our other checks, our DFT code's and VASP's sizes differed by over a quarter at 17 of 48 sites of Ni and 12 of 44 of Ir, against 4% of all others.", "The gradients are those of the magnetic state, whose order, uneven filling of the orbitals or slight distortion can give a site a gradient or an asymmetry that the structure's symmetry forbids. Where it makes a site's atoms differ, the largest is given. An NQR line leaves out the hyperfine field of that order, which would split it."], "caution": "Some of these results are doubtful; see the notes after them.", "values": {"sites": {"V": {"Vzz_1e21_V_per_m2": 0.7, "asymmetry": 0.0, "isotope": "51V", "quadrupole_coupling_size_MHz": 0.875, "highest_NQR_line_MHz": 0.188}, "Ni": {"Vzz_1e21_V_per_m2": 2.79, "asymmetry": 0.0, "isotope": "61Ni", "quadrupole_coupling_size_MHz": 10.9, "highest_NQR_line_MHz": 5.46}, "Ga": {"Vzz_1e21_V_per_m2": -4.94, "asymmetry": 0.0, "Vzz_axis": "along c", "isotope": "69Ga", "quadrupole_coupling_size_MHz": 20.4, "highest_NQR_line_MHz": 10.2}}}, "structure": {"cell": {"a": 2.689, "c": 7.216}, "sites": [["V", "1a", 0, 0, 0], ["Ni", "1b", 0, 0, 0.5], ["Ga", "2h", 0.5, 0.5, 0.2737]], "relaxed_in": "r²SCAN", "starting_structure": "a calculated one from the Alexandria database"}, "ground_state": {"method": "r²SCAN", "program": "our DFT code", "energy_above_hull_meV_per_atom": 40, "magnetic_order": "antiferromagnetic"}, "notes_on_the_results": {"notes": ["By Löwdin's projections, Ga's p orbital along the axis of Vzz holds 0.95 electrons, and the two across it 0.78 each on average. These counts move charge from anions to cations, so they compare only between sites with like neighbours, and to about 0.03 electron. In our tests an imbalance of under 0.2 electron followed the gradient poorly.", "At V and Ni, a coarser mesh of k-points may change the gradient by up to a quarter, or by 0.04 × 10²¹ V/m² where it is small.", "The remaining notes are on the crystal's structure and ground state.", "Only some starts reach its moments, and DFT often gives such a metal moments that the real one lacks, so this one's may not be real."]}, "run_times": {"this_property": ["Our DFT code, r²SCAN single point with electric field gradients, 2 runs (8 atoms, spin-polarised): 30 s (1,728 k-points) and 55 s (3,600 k-points) on 16 vCPUs (AMD EPYC).", "Our DFT code, r²SCAN single point (8 atoms, 810 k-points, spin-polarised): 39 s on 4 vCPUs (AMD EPYC).", "Together these used 25 vCPU-minutes."]}}